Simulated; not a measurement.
{"material": "amorphous Hf₅₇Ta₂₂Al₂₁ oxide", "family": "amorphous high-κ oxides", "design": {"base": "Hf", "second": "Al", "second_percent": 21, "third": "Ta", "third_percent": 22, "fourth": null, "fourth_percent": 0, "nitrogen": 0}, "nominal_atomic_percent": {"Al": 6.99, "Hf": 18.97, "O": 66.72, "Ta": 7.32}, "method": "One cell of this glass, which learned potentials quenched from the melt and DFT then relaxed. One cell's values scatter about the glass's. Springs kept the hot anions from pairing. So fast a quench leaves more disorder than a real glass has, and the composition may really crystallise or unmix. VASP then calculated the cells in r²SCAN+rVV10 at one k-point, without spin. A cell counts as relaxed if no force is over 0.15 eV/Å. A learned potential proposes how the ions follow a strain or a field, and directions in which it slides are pinned. That can leave one cell's modulus a fifth too high. The moduli are Voigt's averages, an upper bound. Neighbours are counted within 1.32 times the cation's usual distance to its three nearest anions, and their means are over the cations. The mean bond length averages each kind of bond's median. The formation energy is from the elements' crystals and molecules, whose runs had their own cutoff and k-meshes, with no correction. The electrons' responses are plain r²SCAN's. The spectrum is of independent electrons on a finer mesh, with the empty bands raised by HSE06's shift. Tauc's line is fitted where α is 30,000 to 200,000 per cm, and no gap is given where it ends well below the cells' lowest transitions. The index is at 633 nm, from ε∞ in a finite field, with that spectrum's dispersion.", "check_against_measurements": {"summary": "Against measurements on dense films and bulk glasses of oxides and oxynitrides, this method's mean error, and its root-mean-square error in a change, were: density 1% low and 5% (45 cases); Young's modulus 18% low and 21% (29 cases); index 1% high and 3% (34 cases); dielectric constant κ 3% low and 37% (76 cases); Tauc gap 13% low and 23% (31 cases, and 1 with no value). Over amorphous materials of all sorts, they were 1% high and 2% for 50 bond lengths, and 1% high and 13% for 53 coordination numbers. No formation energy or thermal conductivity was compared.", "properties": {"density": {"bar": "met", "least_change_taken_as_resolved": "12%"}, "Young's modulus": {"bar": "missed, with an error in a change of 21% (23% among films), against a bar of 11% and 64% for predicting no change", "least_change_taken_as_resolved": "26%"}, "refractive index": {"bar": "missed, with an error in a change of 4.1% among films, against a bar of 3.5% and 19% for predicting no change", "least_change_taken_as_resolved": "7%"}, "dielectric constant κ": {"bar": "missed, with an error in a change of 37% (45% among films), against a bar of 15% and 90% for predicting no change", "least_change_taken_as_resolved": "57%"}, "Tauc gap": {"bar": "missed, with an error in a change of 23%, against a bar of 9% and 39% for predicting no change", "least_change_taken_as_resolved": "26%"}, "mean bond length": {"bar": "missed, with an error in a change of 2.7% among films, against a bar of 2% and 22% for predicting no change", "least_change_taken_as_resolved": "4%"}, "mean coordination number": {"bar": "missed, with an error in a change of 13% (15% among films), against a bar of 10% and 69% for predicting no change", "least_change_taken_as_resolved": "17%"}}}, "atoms_in_the_cell": {"Al": 7, "Hf": 19, "O": 66, "Ta": 7}, "density_g_per_cm3": 7.751, "youngs_modulus_gpa": 125.937, "mean_coordination": 5.788, "mean_bond_length_angstrom": 2.022, "formation_energy_ev_per_atom": -3.44, "static_dielectric_constant": 15.581, "refractive_index": 1.999, "tauc_gap_ev": 5.044, "bulk_modulus_gpa": 88.941, "shear_modulus_gpa": 49.817, "electronic_dielectric_constant": 3.875, "hse06_gap_between_levels_at_gamma_ev": 5.051, "failures": [], "structure_from_the_learned_potential": {"cubic_cell_side_angstrom": 10.873, "positions_angstrom": {"Al": [[4.916, 0.251, 3.458], [2.646, 8.935, 2.458], [4.827, 1.843, 6.494], [2.418, 4.398, 1.556], [6.262, 8.863, 2.692], [10.697, 10.775, 2.721], [8.695, 3.143, 10.827]], "Hf": [[4.471, 3.45, 3.951], [7.528, 6.448, 6.881], [3.321, 3.156, 9.441], [8.065, 3.149, 7.212], [8.217, 2.872, 3.322], [6.747, 10.517, 7.096], [1.38, 6.237, 10.046], [3.439, 5.323, 7.009], [7.916, 10.145, 0.949], [6.279, 4.726, 9.389], [1.747, 8.189, 7.575], [0.611, 2.796, 3.725], [5.848, 1.694, 0.692], [2.757, 1.164, 1.414], [6.697, 8.116, 9.772], [4.511, 7.657, 4.883], [3.954, 10.77, 8.77], [0.172, 4.661, 7.116], [9.656, 0.626, 5.396]], "O": [[5.492, 7.213, 2.867], [6.585, 1.793, 6.923], [1.934, 10.455, 0.285], [0.1, 7.16, 0.648], [0.767, 4.635, 0.473], [2.477, 3.158, 3.071], [5.307, 3.336, 10.553], [0.789, 4.395, 5.046], [6.439, 3.637, 3.755], [5.504, 9.444, 8.915], [10.418, 0.163, 7.284], [7.691, 2.587, 1.346], [4.782, 10.866, 6.877], [8.692, 2.486, 5.34], [0.956, 1.199, 2.331], [5.715, 6.353, 10.735], [7.393, 6.416, 8.919], [6.301, 10.832, 2.254], [6.462, 8.688, 0.836], [1.178, 8.24, 9.673], [4.585, 1.861, 2.297], [4.122, 4.918, 2.321], [1.705, 1.728, 9.155], [5.331, 9.415, 4.152], [6.679, 4.569, 7.33], [4.215, 3.522, 6.011], [8.919, 4.837, 0.455], [3.206, 8.197, 6.193], [3.483, 8.083, 1.14], [10.258, 9.874, 4.23], [3.526, 5.651, 4.898], [9.9, 10.266, 1.205], [8.034, 8.991, 2.858], [4.146, 1.884, 8.203], [9.365, 6.704, 2.727], [1.507, 6.199, 6.47], [0.588, 1.546, 5.151], [3.045, 5.598, 0.26], [0.024, 5.703, 8.753], [2.354, 9.968, 8.136], [2.105, 4.083, 7.976], [4.752, 1.483, 4.712], [2.776, 7.654, 3.639], [2.679, 2.957, 0.49], [0.931, 9.22, 2.236], [8.215, 0.222, 8.295], [9.067, 5.024, 6.659], [10.602, 10.387, 9.654], [9.449, 1.207, 3.287], [3.386, 10.503, 2.734], [2.79, 6.723, 8.534], [7.706, 8.585, 7.697], [9.867, 3.931, 2.862], [10.544, 8.413, 7.393], [4.185, 0.804, 10.685], [5.624, 6.754, 6.296], [7.925, 10.465, 5.564], [8.256, 7.456, 5.271], [4.456, 4.708, 8.639], [10.175, 2.827, 7.742], [7.126, 0.544, 10.621], [8.544, 8.929, 10.137], [7.8, 3.343, 9.314], [10.018, 2.093, 10.41], [1.256, 5.457, 2.694], [0.206, 7.378, 4.569]], "Ta": [[10.836, 1.384, 8.893], [10.275, 5.516, 1.527], [9.376, 9.539, 8.322], [9.356, 8.108, 3.997], [0.53, 9.276, 0.269], [4.499, 6.516, 1.303], [1.62, 6.183, 4.436]]}}, "structure_relaxed_by_dft": {"cubic_cell_side_angstrom": 10.814, "positions_angstrom": {"Al": [[4.872, 0.291, 3.457], [2.599, 8.844, 2.449], [4.786, 1.904, 6.495], [2.384, 4.354, 1.553], [6.206, 8.86, 2.652], [10.648, 10.7, 2.67], [8.699, 3.057, 10.792]], "Hf": [[4.397, 3.487, 3.975], [7.505, 6.343, 6.854], [3.352, 3.264, 9.477], [8.075, 3.062, 7.215], [8.164, 2.878, 3.341], [6.63, 10.454, 7.046], [1.39, 6.147, 9.903], [3.561, 5.477, 6.994], [7.876, 10.107, 0.912], [6.332, 4.69, 9.375], [1.69, 8.173, 7.497], [0.59, 2.747, 3.713], [5.822, 1.707, 0.735], [2.76, 1.06, 1.34], [6.603, 8.097, 9.677], [4.527, 7.593, 4.838], [3.827, 10.811, 8.697], [0.215, 4.632, 7.111], [9.628, 0.581, 5.355]], "O": [[5.416, 7.215, 2.808], [6.554, 1.763, 6.847], [1.969, 10.304, 0.209], [0.128, 7.104, 0.599], [0.761, 4.577, 0.451], [2.435, 3.223, 3.127], [5.302, 3.383, 10.578], [0.754, 4.369, 5.033], [6.39, 3.659, 3.738], [5.418, 9.478, 8.847], [10.33, 0.191, 7.26], [7.689, 2.554, 1.375], [4.666, 0.06, 6.827], [8.679, 2.435, 5.321], [0.994, 1.167, 2.327], [5.695, 6.35, 10.645], [7.401, 6.384, 8.883], [6.269, 10.812, 2.257], [6.367, 8.693, 0.798], [1.129, 8.165, 9.529], [4.514, 1.838, 2.31], [4.089, 4.885, 2.293], [1.834, 1.662, 9.129], [5.331, 9.391, 4.174], [6.699, 4.48, 7.324], [4.163, 3.567, 6.035], [8.852, 4.782, 0.428], [3.298, 8.033, 6.251], [3.292, 7.911, 1.108], [10.221, 9.805, 4.177], [3.525, 5.607, 4.816], [9.86, 10.222, 1.149], [7.981, 8.962, 2.817], [4.19, 1.983, 8.218], [9.303, 6.705, 2.666], [1.54, 6.168, 6.441], [0.62, 1.504, 5.147], [3.078, 5.425, 0.151], [10.747, 5.78, 8.663], [2.25, 9.976, 7.969], [2.083, 4.239, 8.16], [4.698, 1.528, 4.712], [2.735, 7.674, 3.721], [2.655, 2.894, 0.547], [0.899, 9.15, 2.207], [8.117, 0.232, 8.235], [9.044, 4.95, 6.629], [10.538, 10.292, 9.572], [9.434, 1.21, 3.26], [3.404, 10.38, 2.685], [2.823, 6.774, 8.506], [7.576, 8.52, 7.653], [9.807, 3.935, 2.854], [10.423, 8.399, 7.243], [4.214, 0.796, 10.629], [5.522, 6.573, 6.325], [7.941, 10.304, 5.585], [8.086, 7.331, 5.179], [4.525, 4.751, 8.599], [10.21, 2.802, 7.739], [7.114, 0.597, 10.555], [8.46, 8.889, 10.059], [7.802, 3.242, 9.287], [10.059, 2.054, 10.378], [1.249, 5.48, 2.644], [0.149, 7.304, 4.571]], "Ta": [[0.064, 1.339, 8.861], [10.213, 5.478, 1.499], [9.268, 9.495, 8.239], [9.257, 8.06, 3.986], [0.509, 9.154, 0.234], [4.45, 6.443, 1.252], [1.594, 6.128, 4.426]]}}, "run_times": ["melt and quench on the learned potential PET-MAD-S 1.6 (with VASP's single points, to correct its pressure), 6 runs (97 to 99 atoms): 4,404 to 5,990 s each on 4 vCPUs (AMD EPYC).", "r²SCAN+rVV10 relaxation in VASP, 6 runs (97 to 99 atoms): 228 to 1,063 s each on 16 vCPUs (AMD EPYC).", "r²SCAN response to a field in VASP, 4 runs (97 to 99 atoms): 834 to 2,518 s each on 16 vCPUs (AMD EPYC, Intel Xeon).", "r²SCAN+rVV10 force constants in VASP, 4 runs (97 to 99 atoms): 520 to 984 s each on 16 vCPUs (AMD EPYC).", "r²SCAN+rVV10 elastic constants in VASP, 6 runs (97 to 99 atoms): 646 to 1,718 s each on 16 vCPUs (AMD EPYC, Intel Xeon).", "HSE06 levels in VASP, 4 runs (97 to 99 atoms): 175 to 218 s each on 16 vCPUs (AMD EPYC, Intel Xeon).", "r²SCAN optical spectrum in VASP, 4 runs (97 to 99 atoms): 442 to 819 s each on 16 vCPUs (AMD EPYC, Intel Xeon)."]}